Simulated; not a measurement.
{"formula": "CsVF4", "space_group": "P2/c", "property": "electric field gradients and quadrupole couplings", "method": {"name": "r²SCAN+U (U = 1 eV on V)", "program": "dft", "known_error": "In our tests on 74 crystals, none a known magnet or with a U, 83 quadrupole couplings lay typically 10% from the measured ones, but small ones can be far off, and in four salts with nearly degenerate d orbitals Fe's Mössbauer splittings were mostly 1.6 to 3 times too large."}, "notes": ["The gradients are for atoms at rest. Vzz is the tensor's principal value of largest size. A coupling is the size of eQVzz/h, for the isotope's tabulated quadrupole moment Q (Stone, IAEA, INDC(NDS)-0833, 2021). A site's number counts its element's sites in the structure's order.", "The gradients are those of the magnetic state, whose order, uneven filling of the orbitals or slight distortion can give a site a gradient or an asymmetry that the structure's symmetry forbids. Where it makes a site's atoms differ, the largest is given. An NQR line leaves out the hyperfine field of that order, which would split it.", "The remaining notes are on the crystal's structure and ground state.", "In our tests on five chlorides and bromides, the gap in r²SCAN with a U was up to 1.5 eV too narrow. We have tested no fluoride, whose gap may be several eV too narrow.", "r²SCAN+U can choose the wrong magnetic order, or give one to a crystal that really has none.", "With a U, an order of the d orbitals can distort a crystal far more than it really does."], "caution": "Some of these results are doubtful; see the notes after them.", "structure": {"cell": {"a": 7.757, "b": 6.568, "c": 10.971, "beta": 134.73}, "sites": [["Cs", "2e", 0, 0.4513, 0.25], ["Cs", "2f", 0.5, 0.5194, 0.25], ["V", "2a", 0, 0, 0], ["V", "2d", 0.5, 0, 0], ["F", "4g", 0.014, 0.2845, 0.9848], ["F", "4g", 0.2066, 0.0284, 0.2451], ["F", "4g", 0.2952, 0.0439, 0.5402], ["F", "4g", 0.4552, 0.2841, 0.987]], "relaxed_in": "r²SCAN+U (U = 1 eV on V)", "starting_structure": "a calculated one from the Materials Project"}, "values": {"sites": {"Cs1": {"Vzz_1e21_V_per_m2": -2.73, "asymmetry": 0.27, "isotope": "133Cs", "quadrupole_coupling_size_MHz": 0.226, "highest_NQR_line_MHz": 0.048}, "Cs2": {"Vzz_1e21_V_per_m2": -0.92, "asymmetry": 0.35, "isotope": "133Cs", "quadrupole_coupling_size_MHz": 0.076, "highest_NQR_line_MHz": 0.016}, "V1": {"Vzz_1e21_V_per_m2": 7.08, "asymmetry": 0.91, "Vzz_axis": "towards a neighbouring F", "isotope": "51V", "quadrupole_coupling_size_MHz": 8.9, "highest_NQR_line_MHz": 1.74}, "V2": {"Vzz_1e21_V_per_m2": 7.37, "asymmetry": 0.9, "Vzz_axis": "towards a neighbouring F", "isotope": "51V", "quadrupole_coupling_size_MHz": 9.27, "highest_NQR_line_MHz": 1.81}, "F1": {"Vzz_1e21_V_per_m2": 5.17, "asymmetry": 0.76}, "F2": {"Vzz_1e21_V_per_m2": 10.2, "asymmetry": 0.17}, "F3": {"Vzz_1e21_V_per_m2": 9.93, "asymmetry": 0.23}, "F4": {"Vzz_1e21_V_per_m2": 5.16, "asymmetry": 0.74}}}, "ground_state": {"method": "r²SCAN+U", "program": "dft", "energy_above_hull_meV_per_atom": 0, "magnetic_order": "antiferromagnetic", "kind_of_order_is_decided_in_this_method": false}, "notes_on_the_results": {"notes": ["By Löwdin's projections, V1's d orbitals hold 3.08 electrons, and dxy + dx²−y² − (dxz + dyz)/2 − dz² is +0.41, with z along the axis of Vzz; V2's d orbitals hold 3.07 electrons, and dxy + dx²−y² − (dxz + dyz)/2 − dz² is +0.42, with z along the axis of Vzz. These counts move charge from anions to cations, so they compare only between sites with like neighbours, and to about 0.03 electron. A positive imbalance makes Vzz more positive, but uneven p orbitals, which aren't counted, often outweigh it.", "Where the asymmetry is near 1, Vzz's sign and axis say little.", "The remaining notes are on the crystal's structure and ground state.", "The crystal's structure is within 0.1 Å of space group Pmmn.", "The crystal's relaxation began in space group Pmmn with 24 atoms in the primitive cell, and didn't keep that symmetry.", "The magnetic order is undecided, since the lowest states are too close to rank with confidence.", "The electrons with a U may settle in several states, and this is the lowest that a search found in this cell."]}, "run_times": {"this_property": ["r²SCAN+U single point with electric field gradients (48 atoms, 60 k-points, spin-polarised): 2.4 min on 16 vCPUs (AMD EPYC).", "r²SCAN+U single point (48 atoms, 60 k-points, spin-polarised): 2.4 min on 16 vCPUs (AMD EPYC).", "Together these used 78 vCPU-minutes."]}}